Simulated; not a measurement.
{"formula": "CaMgNiF6", "space_group": "P-31c", "property": "electric field gradients and quadrupole couplings", "method": {"name": "r²SCAN+U (U = 2.4 eV on Ni)", "program": "our DFT code", "known_error": "In our tests on 74 crystals, none a known magnet or with a U, 83 quadrupole couplings lay typically 10% from the measured ones, but small ones can be far off, and in four salts with nearly degenerate d orbitals Fe's Mössbauer splittings were mostly 1.6 to 3 times too large."}, "notes": ["The gradients are for atoms at rest. Vzz is the tensor's principal value of largest size. A coupling is the size of eQVzz/h, for the isotope's tabulated quadrupole moment Q (Stone, IAEA, INDC(NDS)-0833, 2021).", "The gradient at Ni is less sure than the known error says. In our repeats of gradients over 0.3 × 10²¹ V/m² that passed our other checks, our DFT code's and VASP's sizes differed by over a quarter at 17 of 48 sites of Ni and 12 of 44 of Ir, against 4% of all others.", "The gradients are those of the magnetic state, whose order, uneven filling of the orbitals or slight distortion can give a site a gradient or an asymmetry that the structure's symmetry forbids. Where it makes a site's atoms differ, the largest is given. An NQR line leaves out the hyperfine field of that order, which would split it.", "The remaining notes are on the crystal's structure and ground state.", "In our tests on five chlorides and bromides, the gap in r²SCAN with a U was up to 1.5 eV too narrow. We have tested no fluoride, whose gap may be several eV too narrow.", "r²SCAN+U can choose the wrong magnetic order, or give one to a crystal that really has none."], "caution": "Some of these results are doubtful; see the notes after them.", "values": {"sites": {"Ca": {"Vzz_1e21_V_per_m2": -0.69, "asymmetry": 0.0, "isotope": "43Ca", "quadrupole_coupling_size_MHz": 0.684, "highest_NQR_line_MHz": 0.147}, "Mg": {"Vzz_1e21_V_per_m2": 0.35, "asymmetry": 0.0, "Vzz_axis": "along c", "isotope": "25Mg", "quadrupole_coupling_size_MHz": 1.68, "highest_NQR_line_MHz": 0.504}, "Ni": {"Vzz_1e21_V_per_m2": 0.21, "asymmetry": 0.0, "isotope": "61Ni", "quadrupole_coupling_size_MHz": 0.814, "highest_NQR_line_MHz": 0.407}, "F": {"Vzz_1e21_V_per_m2": -5.12, "asymmetry": 0.86}}}, "structure": {"cell": {"a": 5.177, "c": 9.76}, "sites": [["Ca", "2b", 0, 0, 0], ["Mg", "2c", "1/3", "2/3", 0.25], ["Ni", "2d", "2/3", "1/3", 0.25], ["F", "12i", 0.0036, 0.3555, 0.139]], "relaxed_in": "r²SCAN+U (U = 2.4 eV on Ni)", "starting_structure": "a calculated one from the Alexandria database"}, "ground_state": {"method": "r²SCAN+U", "program": "our DFT code", "energy_above_hull_meV_per_atom": 20, "magnetic_order": "ferromagnetic", "kind_of_order_is_decided_in_this_method": false}, "notes_on_the_results": {"notes": ["Where the asymmetry is near 1, Vzz's sign and axis say little.", "The remaining notes are on the crystal's structure and ground state.", "The magnetic order is undecided, since the lowest states are too close to rank with confidence."]}, "run_times": {"this_property": ["Our DFT code, r²SCAN+U single point with electric field gradients (18 atoms, 196 k-points, spin-polarised): 13 s on 16 vCPUs (AMD EPYC)."]}}